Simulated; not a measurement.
{"formula": "MoPd6In", "space_group": "P4/mmm", "property": "altermagnetism and spin splitting", "method": {"name": "r²SCAN", "program": "dft", "known_error": "Its classing of a given order agreed with a second analysis for all 137 antiferromagnets in our tests, so it is as sure as the calculated order and structure."}, "notes": ["The remaining notes are on the crystal's structure and ground state.", "r²SCAN can give a metal moments that are too large, or that the real one lacks, and can choose the wrong order."], "values": {"is_altermagnet": false, "largest_spin_moment_within_a_sphere_μB": 0.96}, "structure": {"cell": {"a": 3.946, "c": 7.931}, "sites": [["Mo", "1a", 0, 0, 0], ["Pd", "1c", 0.5, 0.5, 0], ["Pd", "1d", 0.5, 0.5, 0.5], ["Pd", "4i", 0, 0.5, 0.2386], ["In", "1b", 0, 0, 0.5]], "relaxed_in": "r²SCAN", "starting_structure": "a calculated one from the Alexandria database"}, "ground_state": {"method": "r²SCAN", "program": "dft", "energy_above_hull_meV_per_atom": 28, "magnetic_order": "antiferromagnetic"}, "notes_on_the_results": {"notes": ["In the calculated order, spins are parallel out to 7.89 Å, and opposed in all of the Mo–Mo pairs at 7.93 Å and in none at 8.82 Å. The real crystal's pattern can be another.", "It isn't an altermagnet, since a translation takes one spin's atoms to the other's, which makes the two spins' bands the same at every k-point. None of the orders that were searched is one."]}}